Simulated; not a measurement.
{"formula": "B2O3", "space_group": "Cmc2_1", "property": "refractive index and optical absorption", "method": {"name": "r²SCAN by independent particles, moved to HSE06's gap, without excitons, local fields, phonons or spin–orbit coupling", "program": "dft", "known_error": "In our tests on 54 crystals with direct gaps over 1.2 eV, it missed the refractive index measured below the gap by 3% on average, while Abbe numbers were about a quarter too high, and absorption near the edge was often only half the measured."}, "notes": ["The onsets share the error of HSE06's gap. In our tests on 19 crystals other than halides to which it gave over 6 eV, HSE06 missed the measured gap, mostly an edge of absorption, by 0.65 eV on average, and was usually too narrow.", "The remaining notes are on the crystal's structure and ground state.", "The measured crystal that matches it was made under high pressure, and may be only metastable at normal pressure.", "A real form can lie above another if it is made at high pressure or temperature. DFT can also misrank two forms, as r²SCAN puts rutile above anatase, and hcp Co above bcc.", "The gap in r²SCAN is typically 20 to 30% too narrow, by our tests."], "caution": "The crystal's structure or ground state is in some doubt; see the notes after the results.", "values": {"refractive_index_at_long_wavelengths": 1.66, "electronic_permittivity": 2.77, "refractive_index_at_589_nm": 1.67, "refractive_index_at_589_nm_by_polarisation": {"along a": 1.68, "along b": 1.66, "along c": 1.67}, "birefringence_at_long_wavelengths": 0.019, "birefringence_at_589_nm": 0.02, "abbe_number": 120, "onset_of_direct_absorption_at_1_per_μm_eV": 10.92, "onset_above_band_gap_eV": 0.29, "onset_of_direct_absorption_at_10_per_μm_eV": 11.25, "direct_absorption_at_589_nm_per_μm": 0, "efficiency_of_an_ideal_solar_cell_0.5_μm_thick_by_direct_absorption_percent": 0.0}, "measured": ["Measured on B2O3 (amorphous): refractive index 1.4597 (at 589 nm, 298 K, glass annealed 14 h at 498.6 K).", "Measured on B2O3 (phase not stated): refractive index 1.648 (at 589 nm, in the basal plane).", "Measured on B2O3 (B2O3-I (trigonal), P3121): refractive index 1.632 (single crystal, at 589 nm, along c, immersion).", "Measured on B2O3 (amorphous): refractive index 1.467.", "Measured on B2O3 (B2O3-I (trigonal), P3121): refractive index 1.653 (single crystal, at 589 nm, in the basal plane, immersion).", "Measured on B2O3 (phase not stated): refractive index 1.615 (at 589 nm, along c).", "Measured on B2O3 (amorphous): refractive index 1.485 (at 589 nm).", "Measured on B2O3 (hexagonal, P3121): size of the birefringence 0.033."], "structure": {"cell": {"a": 7.809, "b": 4.617, "c": 4.132}, "sites": [["B", "8b", 0.1651, 0.1591, 0], ["O", "4a", 0, 0.2453, 0.9325], ["O", "8b", 0.2091, 0.1304, 0.3505]], "relaxed_in": "r²SCAN", "starting_structure": "a measured one from the Crystallography Open Database"}, "ground_state": {"method": "r²SCAN", "program": "dft", "energy_above_hull_meV_per_atom": 11, "magnetic_order": "none"}, "notes_on_the_results": {"notes": ["Every transition is moved up by 1.23 eV, which makes the least direct gap 10.89 eV, as in HSE06. The band gap in HSE06 is 10.64 eV, and without phonons nothing is absorbed between the two.", "The transition across r²SCAN's least direct gap, at Γ, is allowed: its Kane energy 2|p|²/m is 3.02 eV, as a mean over polarisations (0.00 along a, 9.1 along b and 0.00 along c). Another strong transition lies only 0.04 eV higher, and isn't counted.", "Some polarisation reaches 1 per μm at 10.89 eV, and at 11.13 eV all of them do, a spread of 0.24 eV. By axis, it is first reached at 11.13 eV along a, 10.89 eV along b and 10.95 eV along c.", "Up to 18 eV, the mean ε₂, smoothed, has peaks of 3.3 at 13.3 eV and 4.8 at 17.5 eV.", "The remaining notes are on the crystal's structure and ground state.", "The crystal lies 11 meV per atom above another structure of this formula, a measured one (COD 1510796) in space group P3_121."]}, "run_times": {"this_property": ["HSE06 single point with band energies (10 atoms, 64 k-points, bands at 4 k-points): 6 s on 16 vCPUs (AMD EPYC).", "r²SCAN single point with independent-particle optics, 2 runs (10 atoms, 216 k-points): 10 s (1 k-point for the optics, 21 empty bands) and 66 s (28 empty bands) on 4 vCPUs (AMD EPYC).", "Together these used 6.7 vCPU-minutes."]}}